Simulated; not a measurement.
{"formula": "AgTi4S8", "space_group": "F-43m", "property": "electric field gradients and quadrupole couplings", "method": {"name": "r²SCAN", "program": "dft", "known_error": "In our tests on 74 crystals, 83 quadrupole couplings of various elements lay typically 10% from the measured ones, and within 25% four times in five, though small ones can be far off."}, "notes": ["The gradients are for atoms at rest. Vzz is the tensor's principal value of largest size. A coupling is the size of eQVzz/h, for the isotope's tabulated quadrupole moment Q (Stone, IAEA, INDC(NDS)-0833, 2021). A site's number counts its element's sites in the structure's order."], "caution": "Some of these results are doubtful; see the notes after them.", "values": {"sites": {"Ag": {"Vzz_1e21_V_per_m2": 0.0}, "Ti": {"Vzz_1e21_V_per_m2": 1.04, "asymmetry": 0.0, "Vzz_axis": "along ⟨111⟩", "isotope": "49Ti", "quadrupole_coupling_size_MHz": 6.22, "highest_NQR_line_MHz": 1.33}, "S1": {"Vzz_1e21_V_per_m2": 1.34, "asymmetry": 0.0, "isotope": "33S", "quadrupole_coupling_size_MHz": 2.25, "highest_NQR_line_MHz": 1.12}, "S2": {"Vzz_1e21_V_per_m2": -1.0, "asymmetry": 0.0, "isotope": "33S", "quadrupole_coupling_size_MHz": 1.68, "highest_NQR_line_MHz": 0.838}}}, "structure": {"cell": {"a": 10.13}, "sites": [["Ag", "4a", 0, 0, 0], ["Ti", "16e", 0.3793, 0.3793, 0.3793], ["S", "16e", 0.137, 0.137, 0.137], ["S", "16e", 0.6189, 0.6189, 0.6189]], "relaxed_in": "r²SCAN", "starting_structure": "a calculated one from the Alexandria database"}, "ground_state": {"method": "r²SCAN", "program": "dft", "energy_above_hull_meV_per_atom": 22, "magnetic_order": "none"}, "notes_on_the_results": {"notes": ["Among the atoms of Ti, Vzz lies along 4 different directions.", "At S1 and S2, a coarser mesh of k-points may change the gradient by up to a quarter, or by 0.04 × 10²¹ V/m² where it is small.", "The remaining notes are on the crystal's structure and ground state.", "The crystal lies 22 meV per atom above another structure of this formula, one built by analogy with a form of LiTi₄S₈, in space group C2/m."]}, "run_times": {"this_property": ["r²SCAN single point with electric field gradients, 2 runs (13 atoms): 18 s (7×7×7 k-mesh) and 28 s (9×9×9 k-mesh) on 4 vCPUs (Intel Xeon)."]}}